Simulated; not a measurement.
{"formula": "ErAgSn", "space_group": "P-62m", "property": "electric field gradients and quadrupole couplings", "method": {"name": "r²SCAN", "program": "our DFT code", "known_error": "In our tests on 74 crystals, 83 quadrupole couplings of various elements lay typically 10% from the measured ones, and within 25% four times in five, though small ones can be far off."}, "notes": ["The gradients are for atoms at rest. Vzz is the tensor's principal value of largest size. A site's number counts its element's sites in the structure's order.", "Spin–orbit coupling is left out, which can move the gradients at and beside Sn. In our tests it moved some heavy elements' by next to nothing, and Bi's in Bi₂Se₃ by over half.", "In our tests on five metals of lanthanides with 4f in the core, each relaxed in both codes, our DFT code's and VASP's gradients at atoms other than the lanthanide and Pt differed by up to a quarter, and small ones and their asymmetries by more.", "The remaining notes are on the crystal's structure and ground state.", "A real form can lie above another if it is made at high pressure or temperature. DFT can also misrank two forms, as r²SCAN puts rutile above anatase, and hcp Co above bcc.", "Er is calculated as trivalent, with its 4f electrons held in the core, so their moment and levels are left out. Its PAW file is pslibrary's, regenerated with an added f projector that was set by agreement with VASP.", "The ground state's values with spin–orbit coupling are our DFT code's without it, plus the changes that VASP finds in r²SCAN, since our DFT code can't add it with our PAW files that hold 4f electrons in the core."], "caution": "Some of these results are doubtful; see the notes after them.", "values": {"sites": {"Er": {"Vzz_1e21_V_per_m2": null}, "Ag": {"Vzz_1e21_V_per_m2": -0.86, "asymmetry": 0.08, "Vzz_axis": "at right angles to c"}, "Sn1": {"Vzz_1e21_V_per_m2": 3.5, "asymmetry": 0.0}, "Sn2": {"Vzz_1e21_V_per_m2": -9.24, "asymmetry": 0.0}}}, "structure": {"cell": {"a": 7.331, "c": 4.442}, "sites": [["Er", "3f", 0.4287, 0, 0], ["Ag", "3g", 0.753, 0, 0.5], ["Sn", "1a", 0, 0, 0], ["Sn", "2d", "1/3", "2/3", 0.5]], "relaxed_in": "r²SCAN", "starting_structure": "a calculated one from the Materials Project"}, "ground_state": {"method": "r²SCAN", "program": "our DFT code", "energy_above_hull_meV_per_atom": 21, "magnetic_order_without_4f_moments": "none"}, "notes_on_the_results": {"notes": ["In 10²¹ V/m², Vzz comes out as +7.84 (asymmetry 0.90) at Er. That isn't given as a value, since the 4f electrons are frozen as a round shell, which leaves out their own gradient.", "Among the atoms of Ag, Vzz lies along 3 different directions.", "By Löwdin's projections, Ag's d orbitals hold 9.78 electrons, and dxy + dx²−y² − (dxz + dyz)/2 − dz² is −0.01, with z along the axis of Vzz. These counts move charge from anions to cations, so they compare only between sites with like neighbours, and to about 0.03 electron. A positive imbalance makes Vzz more positive, but uneven p orbitals, which aren't counted, often outweigh it.", "At Sn1 and Sn2, a coarser mesh of k-points may change the gradient by up to a quarter, or by 0.04 × 10²¹ V/m² where it is small.", "Where the asymmetry is near 1, Vzz's sign and axis say little.", "The remaining notes are on the crystal's structure and ground state.", "The crystal lies 21 meV per atom above another structure of this formula, one from the Materials Project in space group P6_3mc."]}, "run_times": {"this_property": ["Our DFT code, r²SCAN single point with electric field gradients (9 atoms, 2,299 k-points): 27 s on 16 vCPUs (AMD EPYC).", "Our DFT code, r²SCAN single point with electric field gradients (9 atoms, 1,134 k-points): 43 s on 4 vCPUs (AMD EPYC).", "Our DFT code, r²SCAN single point (9 atoms, 539 k-points): 36 s on 4 vCPUs (AMD EPYC).", "Together these used 12 vCPU-minutes."]}}